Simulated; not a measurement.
{"formula": "BaSr2IrO5", "space_group": "Immm", "property": "band gap and magnetic moments under pressure", "method": {"name": "r²SCAN, from cells of slightly less and more volume with the shape and atoms relaxed, at 0 K", "program": "dft", "known_error": "In our tests of r²SCAN on nine mostly stiff crystals without moments, the gap's dE/d ln V was on average 1.0 eV from the measured one and its dE/dP 7 meV per GPa, though a soft crystal's error per GPa can be many times that, and those tests say nothing of a magnet's slopes."}, "notes": ["The remaining notes are on the crystal's structure and ground state.", "The ground state's band edges weren't searched for again with spin–orbit coupling, so its gap with that may be too wide. The ground state's two gaps alone don't show whether spin–orbit coupling has inverted the bands.", "The magnetic orders were compared without spin–orbit coupling, which is strong on Ir, and can change which is lowest.", "r²SCAN can choose the wrong magnetic order, or give one to a crystal that really has none."], "caution": "Some of these results are doubtful; see the notes after them.", "values": {"gap_slope_with_pressure_meV_per_GPa": -3.9, "gap_slope_with_log_volume_eV": 0.47, "least_direct_gap_slope_with_log_volume_eV": 0.44, "log_moment_slope_with_log_volume": 1.38, "hydrostatic_bulk_modulus_GPa": 122}, "structure": {"cell": {"a": 3.839, "b": 6.001, "c": 11.876}, "sites": [["Ba", "2a", 0, 0, 0], ["Sr", "4j", 0.5, 0, 0.2857], ["Ir", "2c", 0.5, 0.5, 0], ["O", "2d", 0.5, 0, 0.5], ["O", "8l", 0, 0.2355, 0.3722]], "relaxed_in": "r²SCAN", "starting_structure": "a calculated one, made by putting other elements into a structure from the Materials Project or the Crystallography Open Database and relaxing it with the learned potential PET-OMat"}, "ground_state": {"method": "r²SCAN", "program": "dft", "energy_above_hull_meV_per_atom": 6, "band_gap_eV": 0.3, "band_gap_with_spin_orbit_eV": 0.21, "magnetic_order": "antiferromagnetic"}, "notes_on_the_results": {"notes": ["With 1% less and more volume (steps of 0.01 in ln V), and the shape and atoms relaxed, in the same magnetic order, the pressure changes by +1.25 and −1.19 GPa, which is a bulk modulus of 122 GPa. Each 1% of volume changes a by 0.27%, b by 0.41% and c by 0.32%.", "The r²SCAN gap changes by −5 meV when squeezed and by +5 meV when stretched, so dE/d ln V is 0.47 eV and dE/dP is −3.9 meV per GPa.", "The least direct gap changes by −5 meV when squeezed and by +4 meV when stretched, so its dE/d ln V is 0.44 eV and its dE/dP is −3.6 meV per GPa.", "The integral of the spin density's size, which is 0.08 μB per atom, changes by −1.38% when squeezed and by +1.37% when stretched, so d ln m/d ln V is 1.38.", "A slope of under 1 eV in the volume is within the method's error, so even its sign is unsure.", "Spin–orbit coupling may invert the bands, and these values, which leave it out, could then be far off.", "The remaining notes are on the crystal's structure and ground state.", "In its magnetic order, a distortion shifts atoms by up to 0.01 Å, which is averaged out in the structure that is given.", "Without a U, the gap in r²SCAN of a compound with moments on an open d shell can be several times too narrow."]}, "run_times": {"this_property": ["r²SCAN relaxation in a fixed cell, 9 runs (36 atoms, 80 k-points, spin-polarised): from 74 s (1 step) to 2.1 min (5 steps) on 16 vCPUs (AMD EPYC), summing to 15 min.", "r²SCAN single point with band energies, 3 runs (36 atoms, 80 k-points, bands at 158 k-points, spin-polarised): 2.4 to 2.5 min each on 16 vCPUs (AMD EPYC), summing to 7.3 min.", "Together these used 5.9 vCPU-hours."]}}